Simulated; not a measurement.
{"material": "amorphous Mg₀.₅Si₀.₅O₁.₀₉N₀.₂₇ on GaN", "family": "amorphous insulators on GaN and silicon carbide", "design": {"channel": "GaN", "host": "Mg", "guest": "Si", "share": 0.5, "nitrogen": 0.2}, "what": "one periodic stack of amorphous Mg₀.₅Si₀.₅O₁.₀₉N₀.₂₇ and GaN(0001), with two interfaces", "formula": "Ga120Mg28H18N136O69Si28", "method": "Quenched from the melt with the learned potential PET-MAD, and partly relaxed in r²SCAN with the channel's inner planes held. The barriers use this stack's line-up, HSE06 edges for the channel, and dielectric-dependent PBE0 edges for the vibrating glass. The channel is two mirrored halves, whose backs are capped with hydrogen and face each other across a gap.", "check_against_measurements": {"summary": "Barriers for holes were compared with 18 photoemission values from three groups, mostly of simple oxides on GaN. A change of insulator within one group's values was 0.63 eV off, against 1.03 eV for predicting no change, but among the metal oxides alone it was hardly better than predicting no change. Barriers for electrons failed the same check (1.6 eV off, no better than no change), and oxynitrides, the interface's own dipole and the other properties are unchecked.", "properties": {"barrier for holes": {"bar": "missed, with an error in a change of 0.63 eV, where 0.5 was allowed and predicting no change gives 1.03", "least_change_taken_as_resolved": "0.65 eV"}}, "failed": {"barrier for electrons": "an error in a change of 1.63 eV, against a bar of 0.50 and 1.60 for predicting no change"}}, "known_limit": "Against 12 measured cases on GaN and SiC, ten of this method's conduction edges were within about 0.8 eV, as often high as low. MgO's was about 3 eV too low, and that of an oxide of Al and Ti 1.5 eV too high. So a change in the barrier for electrons between insulators was no better than predicting none.", "caveats": ["By our own rule, a cell is partly crystallised if its cations' strongest Bragg peak is over half a perfect crystal's. Glassy ones have 0.15 to 0.4 of it, and some lie between.", "The hybrid's gaps of these glasses can miss those of real films by about 2 eV either way. Silica's is 9.9 eV against a measured 8.9 (Afanas'ev and Stesmans, 2000), and MgO's barriers on GaN are 2.3 eV for holes and 0.1 for electrons, against a measured 1.2 and 2.8 (Supardan and colleagues, 2019)."], "why_null": "On GaN, this method put the conduction edge about 3 eV too low for MgO, and 1.5 eV too high for an oxide of Al and Ti, so it gives no barrier for electrons for insulators like those.", "against_photoemission": "This very pair wasn't compared. In the check's MgO on GaN, the insulator's conduction edge over the channel's valence edge is 2.91 eV below one group's measured value, and the barrier for holes is 1.12 eV above one group's measured value. In the check's SiO₂ on GaN, the barrier for holes is within 0.1 eV of the median of 2 series of measurements (whose values span 1.2 eV). Nitrogen moves the valence edge, and this design may miss by another amount.", "quench_ps": 13.8, "partly_crystallised": false, "strongest_bragg_peak_of_the_cations": 0.166, "barriers_ev": {"electrons": null, "holes": 1.014}, "r2scan_gap_at_one_k_point_ev": 1.184, "largest_force_left_ev_angstrom": 0.069, "structure_from_learned_potential": {"lattice_angstrom": [[9.567, 5.524, 0.0], [-9.567, 5.524, 0.0], [0.0, 0.0, 48.263]], "sites_fractional": [["Ga", 0.9928, 0.5037, 0.5826], ["Ga", 0.1604, 0.8351, 0.58], ["Ga", 0.9936, 0.9968, 0.5805], ["Ga", 0.165, 0.3399, 0.5852], ["Ga", 0.3341, 0.6672, 0.5843], ["Ga", 0.3276, 0.1655, 0.5768], ["Ga", 0.4964, 0.4984, 0.5814], ["Ga", 0.659, 0.8346, 0.5784], ["Ga", 0.4946, 0.0002, 0.5777], ["Ga", 0.6647, 0.3335, 0.578], ["Ga", 0.8269, 0.6665, 0.585], ["Ga", 0.8313, 0.1681, 0.5798], ["N", 0.1647, 0.6661, 0.57], ["N", 0.3287, 0.9995, 0.5658], ["N", 0.1584, 0.169, 0.5694], ["N", 0.3308, 0.4995, 0.5691], ["N", 0.494, 0.8324, 0.5664], ["N", 0.4965, 0.335, 0.566], ["N", 0.6622, 0.6675, 0.5695], ["N", 0.8291, 0.0005, 0.5673], ["N", 0.6654, 0.1655, 0.5671], ["N", 0.8301, 0.5042, 0.5679], ["N", 0.9898, 0.8302, 0.5675], ["N", 0.9975, 0.3378, 0.5695], ["Ga", 0.1671, 0.6663, 0.5285], ["Ga", 0.3324, 0.9993, 0.5261], ["Ga", 0.1645, 0.1676, 0.5278], ["Ga", 0.3328, 0.4999, 0.5284], ["Ga", 0.4984, 0.8321, 0.5267], ["Ga", 0.4999, 0.3344, 0.5264], ["Ga", 0.6669, 0.6661, 0.528], ["Ga", 0.8331, 0.0001, 0.5269], ["Ga", 0.6669, 0.1664, 0.5266], ["Ga", 0.8342, 0.5019, 0.5276], ["Ga", 0.998, 0.8323, 0.5276], ["Ga", 0.0008, 0.3349, 0.5283], ["N", 0.0, 0.5, 0.5143], ["N", 0.1667, 0.8333, 0.5143], ["N", 0.0, 0.0, 0.5143], ["N", 0.1667, 0.3333, 0.5143], ["N", 0.3333, 0.6667, 0.5143], ["N", 0.3333, 0.1667, 0.5143], ["N", 0.5, 0.5, 0.5143], ["N", 0.6667, 0.8333, 0.5143], ["N", 0.5, 0.0, 0.5143], ["N", 0.6667, 0.3333, 0.5143], ["N", 0.8333, 0.6667, 0.5143], ["N", 0.8333, 0.1667, 0.5143], ["Ga", 0.0, 0.5, 0.4737], ["Ga", 0.1667, 0.8333, 0.4737], ["Ga", 0.0, 0.0, 0.4737], ["Ga", 0.1667, 0.3333, 0.4737], ["Ga", 0.3333, 0.6667, 0.4737], ["Ga", 0.3333, 0.1667, 0.4737], ["Ga", 0.5, 0.5, 0.4737], ["Ga", 0.6667, 0.8333, 0.4737], ["Ga", 0.5, 0.0, 0.4737], ["Ga", 0.6667, 0.3333, 0.4737], ["Ga", 0.8333, 0.6667, 0.4737], ["Ga", 0.8333, 0.1667, 0.4737], ["N", 0.1667, 0.6667, 0.4605], ["N", 0.3333, 1.0, 0.4605], ["N", 0.1667, 0.1667, 0.4605], ["N", 0.3333, 0.5, 0.4605], ["N", 0.5, 0.8333, 0.4605], ["N", 0.5, 0.3333, 0.4605], ["N", 0.6667, 0.6667, 0.4605], ["N", 0.8333, 1.0, 0.4605], ["N", 0.6667, 0.1667, 0.4605], ["N", 0.8333, 0.5, 0.4605], ["N", 0.0, 0.8333, 0.4605], ["N", 1.0, 0.3333, 0.4605], ["Ga", 0.1667, 0.6667, 0.4199], ["Ga", 0.3333, 1.0, 0.4199], ["Ga", 0.1667, 0.1667, 0.4199], ["Ga", 0.3333, 0.5, 0.4199], ["Ga", 0.5, 0.8333, 0.4199], ["Ga", 0.5, 0.3333, 0.4199], ["Ga", 0.6667, 0.6667, 0.4199], ["Ga", 0.8333, 1.0, 0.4199], ["Ga", 0.6667, 0.1667, 0.4199], ["Ga", 0.8333, 0.5, 0.4199], ["Ga", 0.0, 0.8333, 0.4199], ["Ga", 1.0, 0.3333, 0.4199], ["N", 0.0, 0.5, 0.4066], ["N", 0.1667, 0.8333, 0.4066], ["N", 0.0, 0.0, 0.4066], ["N", 0.1667, 0.3333, 0.4066], ["N", 0.3333, 0.6667, 0.4066], ["N", 0.3333, 0.1667, 0.4066], ["N", 0.5, 0.5, 0.4066], ["N", 0.6667, 0.8333, 0.4066], ["N", 0.5, 0.0, 0.4066], ["N", 0.6667, 0.3333, 0.4066], ["N", 0.8333, 0.6667, 0.4066], ["N", 0.8333, 0.1667, 0.4066], ["Ga", 0.0, 0.5, 0.3661], ["Ga", 0.1667, 0.8333, 0.3661], ["Ga", 0.0, 0.0, 0.3661], ["Ga", 0.1667, 0.3333, 0.3661], ["Ga", 0.3333, 0.6667, 0.3661], ["Ga", 0.3333, 0.1667, 0.3661], ["Ga", 0.5, 0.5, 0.3661], ["Ga", 0.6667, 0.8333, 0.3661], ["Ga", 0.5, 0.0, 0.3661], ["Ga", 0.6667, 0.3333, 0.3661], ["Ga", 0.8333, 0.6667, 0.3661], ["Ga", 0.8333, 0.1667, 0.3661], ["N", 0.1667, 0.6667, 0.3528], ["N", 0.3333, 1.0, 0.3528], ["N", 0.1667, 0.1667, 0.3528], ["N", 0.3333, 0.5, 0.3528], ["N", 0.5, 0.8333, 0.3528], ["N", 0.5, 0.3333, 0.3528], ["N", 0.6667, 0.6667, 0.3528], ["N", 0.8333, 1.0, 0.3528], ["N", 0.6667, 0.1667, 0.3528], ["N", 0.8333, 0.5, 0.3528], ["N", 0.0, 0.8333, 0.3528], ["N", 1.0, 0.3333, 0.3528], ["H", 0.3333, 1.0, 0.3317], ["H", 0.1667, 0.1667, 0.3317], ["H", 0.3333, 0.5, 0.3317], ["H", 0.5, 0.8333, 0.3317], ["H", 0.6667, 0.6667, 0.3317], ["H", 0.6667, 0.1667, 0.3317], ["H", 0.8333, 0.5, 0.3317], ["H", 0.0, 0.8333, 0.3317], ["H", 1.0, 0.3333, 0.3317], ["Ga", 0.0011, 0.4979, 0.0022], ["Ga", 0.1699, 0.8258, 0.9983], ["Ga", 0.0044, 0.994, 0.0006], ["Ga", 0.1718, 0.3244, 0.9982], ["Ga", 0.3315, 0.6604, 0.9977], ["Ga", 0.3304, 0.1554, 0.0024], ["Ga", 0.5043, 0.5, 0.9982], ["Ga", 0.6675, 0.8209, 0.9982], ["Ga", 0.5112, 0.9973, 0.0021], ["Ga", 0.6673, 0.3328, 0.0006], ["Ga", 0.841, 0.6647, 0.9993], ["Ga", 0.8436, 0.1718, 0.002], ["N", 0.1707, 0.6648, 0.0136], ["N", 0.3403, 0.9916, 0.0128], ["N", 0.1671, 0.1595, 0.0149], ["N", 0.3371, 0.4982, 0.0123], ["N", 0.5011, 0.8269, 0.0122], ["N", 0.4986, 0.3285, 0.0122], ["N", 0.6718, 0.6605, 0.0134], ["N", 0.8347, 0.9966, 0.0114], ["N", 0.6718, 0.1672, 0.0134], ["N", 0.8324, 0.4936, 0.0141], ["N", 0.0075, 0.8312, 0.0139], ["N", 0.0086, 0.3347, 0.0142], ["Ga", 0.1682, 0.6674, 0.0537], ["Ga", 0.3332, 0.9979, 0.0539], ["Ga", 0.1661, 0.1664, 0.0544], ["Ga", 0.3338, 0.4998, 0.0528], ["Ga", 0.4997, 0.8311, 0.0533], ["Ga", 0.4999, 0.3338, 0.0535], ["Ga", 0.6673, 0.6655, 0.0534], ["Ga", 0.8334, 0.9987, 0.0532], ["Ga", 0.6674, 0.1674, 0.0543], ["Ga", 0.8333, 0.4998, 0.0542], ["Ga", 0.0011, 0.8329, 0.0538], ["Ga", 0.0023, 0.3342, 0.0542], ["N", 0.0, 0.5, 0.0671], ["N", 0.1667, 0.8333, 0.0671], ["N", 0.0, 0.0, 0.0671], ["N", 0.1667, 0.3333, 0.0671], ["N", 0.3333, 0.6667, 0.0671], ["N", 0.3333, 0.1667, 0.0671], ["N", 0.5, 0.5, 0.0671], ["N", 0.6667, 0.8333, 0.0671], ["N", 0.5, 0.0, 0.0671], ["N", 0.6667, 0.3333, 0.0671], ["N", 0.8333, 0.6667, 0.0671], ["N", 0.8333, 0.1667, 0.0671], ["Ga", 0.0, 0.5, 0.1076], ["Ga", 0.1667, 0.8333, 0.1076], ["Ga", 0.0, 0.0, 0.1076], ["Ga", 0.1667, 0.3333, 0.1076], ["Ga", 0.3333, 0.6667, 0.1076], ["Ga", 0.3333, 0.1667, 0.1076], ["Ga", 0.5, 0.5, 0.1076], ["Ga", 0.6667, 0.8333, 0.1076], ["Ga", 0.5, 0.0, 0.1076], ["Ga", 0.6667, 0.3333, 0.1076], ["Ga", 0.8333, 0.6667, 0.1076], ["Ga", 0.8333, 0.1667, 0.1076], ["N", 0.1667, 0.6667, 0.1209], ["N", 0.3333, 1.0, 0.1209], ["N", 0.1667, 0.1667, 0.1209], ["N", 0.3333, 0.5, 0.1209], ["N", 0.5, 0.8333, 0.1209], ["N", 0.5, 0.3333, 0.1209], ["N", 0.6667, 0.6667, 0.1209], ["N", 0.8333, 1.0, 0.1209], ["N", 0.6667, 0.1667, 0.1209], ["N", 0.8333, 0.5, 0.1209], ["N", 0.0, 0.8333, 0.1209], ["N", 1.0, 0.3333, 0.1209], ["Ga", 0.1667, 0.6667, 0.1614], ["Ga", 0.3333, 1.0, 0.1614], ["Ga", 0.1667, 0.1667, 0.1614], ["Ga", 0.3333, 0.5, 0.1614], ["Ga", 0.5, 0.8333, 0.1614], ["Ga", 0.5, 0.3333, 0.1614], ["Ga", 0.6667, 0.6667, 0.1614], ["Ga", 0.8333, 1.0, 0.1614], ["Ga", 0.6667, 0.1667, 0.1614], ["Ga", 0.8333, 0.5, 0.1614], ["Ga", 0.0, 0.8333, 0.1614], ["Ga", 1.0, 0.3333, 0.1614], ["N", 0.0, 0.5, 0.1747], ["N", 0.1667, 0.8333, 0.1747], ["N", 0.0, 0.0, 0.1747], ["N", 0.1667, 0.3333, 0.1747], ["N", 0.3333, 0.6667, 0.1747], ["N", 0.3333, 0.1667, 0.1747], ["N", 0.5, 0.5, 0.1747], ["N", 0.6667, 0.8333, 0.1747], ["N", 0.5, 0.0, 0.1747], ["N", 0.6667, 0.3333, 0.1747], ["N", 0.8333, 0.6667, 0.1747], ["N", 0.8333, 0.1667, 0.1747], ["Ga", 0.0, 0.5, 0.2153], ["Ga", 0.1667, 0.8333, 0.2153], ["Ga", 0.0, 0.0, 0.2153], ["Ga", 0.1667, 0.3333, 0.2153], ["Ga", 0.3333, 0.6667, 0.2153], ["Ga", 0.3333, 0.1667, 0.2153], ["Ga", 0.5, 0.5, 0.2153], ["Ga", 0.6667, 0.8333, 0.2153], ["Ga", 0.5, 0.0, 0.2153], ["Ga", 0.6667, 0.3333, 0.2153], ["Ga", 0.8333, 0.6667, 0.2153], ["Ga", 0.8333, 0.1667, 0.2153], ["N", 0.1667, 0.6667, 0.2285], ["N", 0.3333, 1.0, 0.2285], ["N", 0.1667, 0.1667, 0.2285], ["N", 0.3333, 0.5, 0.2285], ["N", 0.5, 0.8333, 0.2285], ["N", 0.5, 0.3333, 0.2285], ["N", 0.6667, 0.6667, 0.2285], ["N", 0.8333, 1.0, 0.2285], ["N", 0.6667, 0.1667, 0.2285], ["N", 0.8333, 0.5, 0.2285], ["N", 0.0, 0.8333, 0.2285], ["N", 1.0, 0.3333, 0.2285], ["H", 0.3333, 1.0, 0.2496], ["H", 0.1667, 0.1667, 0.2496], ["H", 0.3333, 0.5, 0.2496], ["H", 0.5, 0.8333, 0.2496], ["H", 0.6667, 0.6667, 0.2496], ["H", 0.6667, 0.1667, 0.2496], ["H", 0.8333, 0.5, 0.2496], ["H", 0.0, 0.8333, 0.2496], ["H", 1.0, 0.3333, 0.2496], ["Si", 0.436, 0.5655, 0.7531], ["Si", 0.7892, 0.9178, 0.895], ["O", 0.0162, 0.5268, 0.964], ["O", 0.8422, 0.7717, 0.8441], ["Mg", 0.7107, 0.6517, 0.9415], ["Si", 0.4976, 0.307, 0.6258], ["O", 0.4243, 0.9172, 0.7667], ["Si", 0.414, 0.2448, 0.7952], ["O", 0.9666, 0.262, 0.8291], ["Mg", 0.7538, 0.3837, 0.7891], ["O", 0.9482, 0.9876, 0.8794], ["Si", 0.8437, 0.9036, 0.7846], ["O", 0.9777, 0.2185, 0.7754], ["O", 0.0815, 0.3883, 0.9107], ["O", 0.6544, 0.9994, 0.7056], ["O", 0.0084, 0.5901, 0.7146], ["Si", 0.071, 0.4175, 0.8429], ["Mg", 0.6905, 0.8329, 0.8362], ["Si", 0.8665, 0.1646, 0.8023], ["O", 0.7748, 0.4861, 0.6643], ["O", 0.1877, 0.3154, 0.6896], ["O", 0.6363, 0.3108, 0.6152], ["O", 0.5095, 0.8435, 0.9207], ["Mg", 0.5277, 0.088, 0.7859], ["Mg", 0.9471, 0.0786, 0.747], ["O", 0.6604, 0.8892, 0.6184], ["Mg", 0.9142, 0.4001, 0.902], ["Si", 0.9984, 0.6537, 0.9487], ["O", 0.4024, 0.2718, 0.7066], ["O", 0.9965, 0.6066, 0.9162], ["O", 0.7485, 0.7581, 0.9035], ["O", 0.9419, 0.9744, 0.6194], ["O", 0.8632, 0.2212, 0.9632], ["Si", 0.8201, 0.0044, 0.6307], ["Si", 0.8975, 0.5803, 0.6411], ["Si", 0.9931, 0.8943, 0.8587], ["Si", 0.162, 0.9809, 0.9504], ["O", 0.6585, 0.2957, 0.9603], ["N", 0.475, 0.7253, 0.7415], ["Si", 0.6247, 0.3279, 0.9248], ["N", 0.865, 0.6613, 0.9618], ["Si", 0.7793, 0.9696, 0.6964], ["Mg", 0.0976, 0.6661, 0.8805], ["Si", 0.3503, 0.3879, 0.6996], ["Si", 0.3715, 0.8024, 0.7432], ["O", 0.4462, 0.3682, 0.8194], ["O", 0.2062, 0.6707, 0.7545], ["O", 0.5236, 0.1212, 0.6924], ["O", 0.5972, 0.4865, 0.8649], ["Mg", 0.8729, 0.4461, 0.691], ["O", 0.1864, 0.0231, 0.9179], ["N", 0.3872, 0.6894, 0.6217], ["Mg", 0.1363, 0.459, 0.949], ["Si", 0.6447, 0.7532, 0.7359], ["O", 0.2654, 0.2188, 0.7817], ["O", 0.0857, 0.4172, 0.7285], ["Si", 0.4154, 0.1701, 0.6822], ["Si", 0.2267, 0.4831, 0.8926], ["O", 0.4487, 0.5018, 0.6769], ["O", 0.9543, 0.4951, 0.7683], ["O", 0.5514, 0.6302, 0.8282], ["Si", 0.1064, 0.4044, 0.6944], ["O", 0.5053, 0.4929, 0.9594], ["O", 0.3661, 0.0886, 0.8071], ["O", 0.2995, 0.1151, 0.9649], ["N", 0.5978, 0.5867, 0.7456], ["N", 0.7423, 0.5165, 0.8184], ["Mg", 0.3435, 0.3092, 0.9469], ["Mg", 0.5253, 0.3791, 0.743], ["O", 0.1607, 0.5331, 0.8187], ["O", 0.803, 0.9782, 0.6629], ["O", 0.6069, 0.0283, 0.9595], ["O", 0.3065, 0.647, 0.9586], ["Mg", 0.0031, 0.8471, 0.6383], ["N", 0.7113, 0.2365, 0.9145], ["O", 0.7128, 0.8021, 0.7046], ["Mg", 0.9835, 0.3383, 0.6374], ["N", 0.552, 0.2847, 0.774], ["O", 0.9512, 0.4882, 0.6221], ["N", 0.1661, 0.3035, 0.9602], ["O", 0.7607, 0.8887, 0.7545], ["O", 0.2544, 0.6451, 0.8938], ["Si", 0.3375, 0.1059, 0.9008], ["O", 0.9251, 0.0756, 0.7094], ["Mg", 0.16, 0.0146, 0.7993], ["N", 0.1585, 0.8221, 0.9562], ["O", 0.4969, 0.8951, 0.6629], ["Si", 0.7195, 0.191, 0.9481], ["Mg", 0.1731, 0.7136, 0.6879], ["Si", 0.5919, 0.5032, 0.8316], ["Mg", 0.3455, 0.5195, 0.8218], ["Mg", 0.1057, 0.6373, 0.7944], ["O", 0.5022, 0.4571, 0.6202], ["O", 0.0357, 0.7938, 0.8736], ["O", 0.3545, 0.1749, 0.6149], ["O", 0.4721, 0.9743, 0.616], ["O", 0.6827, 0.9226, 0.8715], ["O", 0.0043, 0.9799, 0.7736], ["N", 0.7923, 0.0149, 0.9227], ["O", 0.0244, 0.9894, 0.9613], ["Si", 0.057, 0.5409, 0.7419], ["Mg", 0.139, 0.1833, 0.8593], ["O", 0.1625, 0.3748, 0.6224], ["N", 0.8262, 0.6643, 0.6241], ["N", 0.2033, 0.403, 0.86], ["O", 0.3922, 0.9944, 0.8968], ["O", 0.299, 0.1813, 0.8756], ["Si", 0.4996, 0.9596, 0.6941], ["Mg", 0.3223, 0.0007, 0.6328], ["O", 0.3371, 0.4251, 0.7323], ["O", 0.4969, 0.2957, 0.6592], ["O", 0.0878, 0.0132, 0.8366], ["O", 0.0296, 0.6966, 0.6599], ["Mg", 0.3122, 0.522, 0.6471], ["Mg", 0.7722, 0.6181, 0.8838], ["Mg", 0.1811, 0.3273, 0.7706], ["O", 0.0225, 0.7407, 0.8091], ["O", 0.34, 0.5087, 0.7806], ["Mg", 0.313, 0.7901, 0.9277], ["O", 0.8492, 0.1562, 0.6196], ["N", 0.4547, 0.2572, 0.9179], ["O", 0.7411, 0.1995, 0.7969], ["O", 0.155, 0.8774, 0.6156], ["Mg", 0.581, 0.009, 0.8941], ["O", 0.3593, 0.4831, 0.9086], ["O", 0.7934, 0.7457, 0.7928], ["Mg", 0.9847, 0.1411, 0.9445], ["Si", 0.6445, 0.9113, 0.9417], ["Si", 0.4949, 0.8525, 0.6308], ["O", 0.7055, 0.4896, 0.9162], ["Mg", 0.4352, 0.379, 0.8872], ["O", 0.9564, 0.3378, 0.6784], ["Mg", 0.6297, 0.542, 0.6554], ["Si", 0.8598, 0.6852, 0.8151], ["N", 0.6383, 0.783, 0.9604], ["N", 0.8014, 0.9896, 0.8078], ["Mg", 0.4523, 0.6255, 0.9407], ["N", 0.3517, 0.8469, 0.7104], ["O", 0.2807, 0.0421, 0.6692], ["O", 0.2051, 0.5522, 0.6789], ["O", 0.9894, 0.4717, 0.8634]]}, "structure_after_r2scan": {"lattice_angstrom": [[9.567, 5.524, 0.0], [-9.567, 5.524, 0.0], [0.0, 0.0, 48.263]], "sites_fractional": [["Ga", 0.9932, 0.5071, 0.5829], ["Ga", 0.1608, 0.8388, 0.5802], ["Ga", 0.994, 0.999, 0.5811], ["Ga", 0.1653, 0.3432, 0.5854], ["Ga", 0.3351, 0.6701, 0.5848], ["Ga", 0.3283, 0.1678, 0.5775], ["Ga", 0.4975, 0.5008, 0.5814], ["Ga", 0.6596, 0.8374, 0.5789], ["Ga", 0.4947, 0.0024, 0.5778], ["Ga", 0.6654, 0.3355, 0.5783], ["Ga", 0.8272, 0.6691, 0.585], ["Ga", 0.8319, 0.1707, 0.5799], ["N", 0.1652, 0.6695, 0.5702], ["N", 0.3295, 0.0025, 0.5658], ["N", 0.1591, 0.1712, 0.5697], ["N", 0.3317, 0.5024, 0.5693], ["N", 0.4952, 0.8351, 0.5666], ["N", 0.4972, 0.3369, 0.5661], ["N", 0.6625, 0.6704, 0.5694], ["N", 0.8295, 0.0027, 0.5675], ["N", 0.6658, 0.1677, 0.5671], ["N", 0.8303, 0.506, 0.5679], ["N", 0.99, 0.833, 0.5675], ["N", 0.9978, 0.3407, 0.5695], ["Ga", 0.1671, 0.6668, 0.5288], ["Ga", 0.3325, 0.9997, 0.5263], ["Ga", 0.1646, 0.1679, 0.5282], ["Ga", 0.333, 0.5003, 0.5286], ["Ga", 0.4985, 0.8323, 0.5269], ["Ga", 0.5, 0.3345, 0.5265], ["Ga", 0.6669, 0.6665, 0.5282], ["Ga", 0.8331, 0.0003, 0.5271], ["Ga", 0.6669, 0.1667, 0.5268], ["Ga", 0.8342, 0.5022, 0.5278], ["Ga", 0.9979, 0.8326, 0.5277], ["Ga", 0.0009, 0.3354, 0.5284], ["N", 0.0, 0.5, 0.5143], ["N", 0.1667, 0.8333, 0.5143], ["N", 0.0, 0.0, 0.5143], ["N", 0.1667, 0.3333, 0.5143], ["N", 0.3333, 0.6667, 0.5143], ["N", 0.3333, 0.1667, 0.5143], ["N", 0.5, 0.5, 0.5143], ["N", 0.6667, 0.8333, 0.5143], ["N", 0.5, 0.0, 0.5143], ["N", 0.6667, 0.3333, 0.5143], ["N", 0.8333, 0.6667, 0.5143], ["N", 0.8333, 0.1667, 0.5143], ["Ga", 0.0, 0.5, 0.4737], ["Ga", 0.1667, 0.8333, 0.4737], ["Ga", 0.0, 0.0, 0.4737], ["Ga", 0.1667, 0.3333, 0.4737], ["Ga", 0.3333, 0.6667, 0.4737], ["Ga", 0.3333, 0.1667, 0.4737], ["Ga", 0.5, 0.5, 0.4737], ["Ga", 0.6667, 0.8333, 0.4737], ["Ga", 0.5, 0.0, 0.4737], ["Ga", 0.6667, 0.3333, 0.4737], ["Ga", 0.8333, 0.6667, 0.4737], ["Ga", 0.8333, 0.1667, 0.4737], ["N", 0.1667, 0.6667, 0.4605], ["N", 0.3333, 1.0, 0.4605], ["N", 0.1667, 0.1667, 0.4605], ["N", 0.3333, 0.5, 0.4605], ["N", 0.5, 0.8333, 0.4605], ["N", 0.5, 0.3333, 0.4605], ["N", 0.6667, 0.6667, 0.4605], ["N", 0.8333, 1.0, 0.4605], ["N", 0.6667, 0.1667, 0.4605], ["N", 0.8333, 0.5, 0.4605], ["N", 0.0, 0.8333, 0.4605], ["N", 1.0, 0.3333, 0.4605], ["Ga", 0.1667, 0.6667, 0.4199], ["Ga", 0.3333, 1.0, 0.4199], ["Ga", 0.1667, 0.1667, 0.4199], ["Ga", 0.3333, 0.5, 0.4199], ["Ga", 0.5, 0.8333, 0.4199], ["Ga", 0.5, 0.3333, 0.4199], ["Ga", 0.6667, 0.6667, 0.4199], ["Ga", 0.8333, 1.0, 0.4199], ["Ga", 0.6667, 0.1667, 0.4199], ["Ga", 0.8333, 0.5, 0.4199], ["Ga", 0.0, 0.8333, 0.4199], ["Ga", 1.0, 0.3333, 0.4199], ["N", 0.0, 0.5, 0.4066], ["N", 0.1667, 0.8333, 0.4066], ["N", 0.0, 0.0, 0.4066], ["N", 0.1667, 0.3333, 0.4066], ["N", 0.3333, 0.6667, 0.4066], ["N", 0.3333, 0.1667, 0.4066], ["N", 0.5, 0.5, 0.4066], ["N", 0.6667, 0.8333, 0.4066], ["N", 0.5, 0.0, 0.4066], ["N", 0.6667, 0.3333, 0.4066], ["N", 0.8333, 0.6667, 0.4066], ["N", 0.8333, 0.1667, 0.4066], ["Ga", 0.0, 0.5, 0.3661], ["Ga", 0.1667, 0.8333, 0.3661], ["Ga", 0.0, 0.0, 0.3661], ["Ga", 0.1667, 0.3333, 0.3661], ["Ga", 0.3333, 0.6667, 0.3661], ["Ga", 0.3333, 0.1667, 0.3661], ["Ga", 0.5, 0.5, 0.3661], ["Ga", 0.6667, 0.8333, 0.3661], ["Ga", 0.5, 0.0, 0.3661], ["Ga", 0.6667, 0.3333, 0.3661], ["Ga", 0.8333, 0.6667, 0.3661], ["Ga", 0.8333, 0.1667, 0.3661], ["N", 0.1667, 0.6667, 0.3528], ["N", 0.3333, 1.0, 0.3528], ["N", 0.1667, 0.1667, 0.3528], ["N", 0.3333, 0.5, 0.3528], ["N", 0.5, 0.8333, 0.3528], ["N", 0.5, 0.3333, 0.3528], ["N", 0.6667, 0.6667, 0.3528], ["N", 0.8333, 1.0, 0.3528], ["N", 0.6667, 0.1667, 0.3528], ["N", 0.8333, 0.5, 0.3528], ["N", 0.0, 0.8333, 0.3528], ["N", 1.0, 0.3333, 0.3528], ["H", 0.3333, 1.0, 0.3317], ["H", 0.1667, 0.1667, 0.3317], ["H", 0.3333, 0.5, 0.3317], ["H", 0.5, 0.8333, 0.3317], ["H", 0.6667, 0.6667, 0.3317], ["H", 0.6667, 0.1667, 0.3317], ["H", 0.8333, 0.5, 0.3317], ["H", 0.0, 0.8333, 0.3317], ["H", 1.0, 0.3333, 0.3317], ["Ga", 0.001, 0.4981, 0.0015], ["Ga", 0.1696, 0.8265, 0.9978], ["Ga", 0.005, 0.9945, 0.0001], ["Ga", 0.1713, 0.3247, 0.9979], ["Ga", 0.3315, 0.6605, 0.9976], ["Ga", 0.33, 0.1549, 0.0024], ["Ga", 0.5027, 0.4999, 0.9986], ["Ga", 0.6663, 0.821, 0.9992], ["Ga", 0.512, 0.9981, 0.0019], ["Ga", 0.6677, 0.3318, 0.0013], ["Ga", 0.8414, 0.6653, 0.9999], ["Ga", 0.8441, 0.1717, 0.0024], ["N", 0.1699, 0.6652, 0.0132], ["N", 0.3401, 0.9911, 0.0127], ["N", 0.1671, 0.1597, 0.0148], ["N", 0.3363, 0.4985, 0.0125], ["N", 0.5002, 0.8273, 0.0127], ["N", 0.4986, 0.328, 0.0123], ["N", 0.6715, 0.66, 0.0138], ["N", 0.8357, 0.9968, 0.0117], ["N", 0.6725, 0.1669, 0.014], ["N", 0.8333, 0.4936, 0.0142], ["N", 0.0089, 0.8328, 0.0139], ["N", 0.0088, 0.336, 0.0141], ["Ga", 0.168, 0.6675, 0.0534], ["Ga", 0.3332, 0.9976, 0.0537], ["Ga", 0.1659, 0.1664, 0.0542], ["Ga", 0.3334, 0.4999, 0.0528], ["Ga", 0.4991, 0.8312, 0.0534], ["Ga", 0.4997, 0.3338, 0.0534], ["Ga", 0.6671, 0.6653, 0.0535], ["Ga", 0.8338, 0.9988, 0.0532], ["Ga", 0.6674, 0.1671, 0.0544], ["Ga", 0.8336, 0.4998, 0.0541], ["Ga", 0.0015, 0.8335, 0.0537], ["Ga", 0.0025, 0.3348, 0.054], ["N", 0.0, 0.5, 0.0671], ["N", 0.1667, 0.8333, 0.0671], ["N", 0.0, 0.0, 0.0671], ["N", 0.1667, 0.3333, 0.0671], ["N", 0.3333, 0.6667, 0.0671], ["N", 0.3333, 0.1667, 0.0671], ["N", 0.5, 0.5, 0.0671], ["N", 0.6667, 0.8333, 0.0671], ["N", 0.5, 0.0, 0.0671], ["N", 0.6667, 0.3333, 0.0671], ["N", 0.8333, 0.6667, 0.0671], ["N", 0.8333, 0.1667, 0.0671], ["Ga", 0.0, 0.5, 0.1076], ["Ga", 0.1667, 0.8333, 0.1076], ["Ga", 0.0, 0.0, 0.1076], ["Ga", 0.1667, 0.3333, 0.1076], ["Ga", 0.3333, 0.6667, 0.1076], ["Ga", 0.3333, 0.1667, 0.1076], ["Ga", 0.5, 0.5, 0.1076], ["Ga", 0.6667, 0.8333, 0.1076], ["Ga", 0.5, 0.0, 0.1076], ["Ga", 0.6667, 0.3333, 0.1076], ["Ga", 0.8333, 0.6667, 0.1076], ["Ga", 0.8333, 0.1667, 0.1076], ["N", 0.1667, 0.6667, 0.1209], ["N", 0.3333, 1.0, 0.1209], ["N", 0.1667, 0.1667, 0.1209], ["N", 0.3333, 0.5, 0.1209], ["N", 0.5, 0.8333, 0.1209], ["N", 0.5, 0.3333, 0.1209], ["N", 0.6667, 0.6667, 0.1209], ["N", 0.8333, 1.0, 0.1209], ["N", 0.6667, 0.1667, 0.1209], ["N", 0.8333, 0.5, 0.1209], ["N", 0.0, 0.8333, 0.1209], ["N", 1.0, 0.3333, 0.1209], ["Ga", 0.1667, 0.6667, 0.1614], ["Ga", 0.3333, 1.0, 0.1614], ["Ga", 0.1667, 0.1667, 0.1614], ["Ga", 0.3333, 0.5, 0.1614], ["Ga", 0.5, 0.8333, 0.1614], ["Ga", 0.5, 0.3333, 0.1614], ["Ga", 0.6667, 0.6667, 0.1614], ["Ga", 0.8333, 1.0, 0.1614], ["Ga", 0.6667, 0.1667, 0.1614], ["Ga", 0.8333, 0.5, 0.1614], ["Ga", 0.0, 0.8333, 0.1614], ["Ga", 1.0, 0.3333, 0.1614], ["N", 0.0, 0.5, 0.1747], ["N", 0.1667, 0.8333, 0.1747], ["N", 0.0, 0.0, 0.1747], ["N", 0.1667, 0.3333, 0.1747], ["N", 0.3333, 0.6667, 0.1747], ["N", 0.3333, 0.1667, 0.1747], ["N", 0.5, 0.5, 0.1747], ["N", 0.6667, 0.8333, 0.1747], ["N", 0.5, 0.0, 0.1747], ["N", 0.6667, 0.3333, 0.1747], ["N", 0.8333, 0.6667, 0.1747], ["N", 0.8333, 0.1667, 0.1747], ["Ga", 0.0, 0.5, 0.2153], ["Ga", 0.1667, 0.8333, 0.2153], ["Ga", 0.0, 0.0, 0.2153], ["Ga", 0.1667, 0.3333, 0.2153], ["Ga", 0.3333, 0.6667, 0.2153], ["Ga", 0.3333, 0.1667, 0.2153], ["Ga", 0.5, 0.5, 0.2153], ["Ga", 0.6667, 0.8333, 0.2153], ["Ga", 0.5, 0.0, 0.2153], ["Ga", 0.6667, 0.3333, 0.2153], ["Ga", 0.8333, 0.6667, 0.2153], ["Ga", 0.8333, 0.1667, 0.2153], ["N", 0.1667, 0.6667, 0.2285], ["N", 0.3333, 1.0, 0.2285], ["N", 0.1667, 0.1667, 0.2285], ["N", 0.3333, 0.5, 0.2285], ["N", 0.5, 0.8333, 0.2285], ["N", 0.5, 0.3333, 0.2285], ["N", 0.6667, 0.6667, 0.2285], ["N", 0.8333, 1.0, 0.2285], ["N", 0.6667, 0.1667, 0.2285], ["N", 0.8333, 0.5, 0.2285], ["N", 0.0, 0.8333, 0.2285], ["N", 1.0, 0.3333, 0.2285], ["H", 0.3333, 1.0, 0.2496], ["H", 0.1667, 0.1667, 0.2496], ["H", 0.3333, 0.5, 0.2496], ["H", 0.5, 0.8333, 0.2496], ["H", 0.6667, 0.6667, 0.2496], ["H", 0.6667, 0.1667, 0.2496], ["H", 0.8333, 0.5, 0.2496], ["H", 0.0, 0.8333, 0.2496], ["H", 1.0, 0.3333, 0.2496], ["Si", 0.4354, 0.5796, 0.7532], ["Si", 0.7801, 0.9113, 0.897], ["O", 0.0142, 0.5257, 0.963], ["O", 0.8533, 0.7968, 0.8409], ["Mg", 0.7012, 0.6483, 0.9442], ["Si", 0.5023, 0.3138, 0.6262], ["O", 0.4038, 0.9236, 0.7672], ["Si", 0.4041, 0.2626, 0.8015], ["O", 0.9448, 0.2601, 0.8308], ["Mg", 0.7428, 0.3921, 0.7895], ["O", 0.9357, 0.9784, 0.8824], ["Si", 0.8427, 0.9202, 0.7844], ["O", 0.9591, 0.231, 0.7774], ["O", 0.0849, 0.3898, 0.9092], ["O", 0.6528, 0.0116, 0.7059], ["O", 0.9976, 0.5927, 0.7133], ["Si", 0.065, 0.416, 0.8416], ["Mg", 0.6913, 0.8403, 0.8373], ["Si", 0.8452, 0.1672, 0.8036], ["O", 0.7785, 0.4958, 0.6644], ["O", 0.1863, 0.3235, 0.6896], ["O", 0.6403, 0.3162, 0.6156], ["O", 0.5052, 0.842, 0.922], ["Mg", 0.5069, 0.099, 0.7853], ["Mg", 0.9598, 0.1096, 0.7479], ["O", 0.66, 0.8948, 0.619], ["Mg", 0.9137, 0.395, 0.9003], ["Si", 0.9932, 0.652, 0.9485], ["O", 0.401, 0.2825, 0.7066], ["O", 0.9792, 0.6036, 0.9153], ["O", 0.7394, 0.7534, 0.9067], ["O", 0.9402, 0.9812, 0.6198], ["O", 0.8649, 0.2179, 0.9638], ["Si", 0.8192, 0.0118, 0.6313], ["Si", 0.9004, 0.5898, 0.6413], ["Si", 0.9894, 0.9011, 0.8609], ["Si", 0.1611, 0.9815, 0.9494], ["O", 0.6625, 0.2925, 0.9618], ["N", 0.4742, 0.7414, 0.7425], ["Si", 0.6262, 0.3269, 0.9276], ["N", 0.8638, 0.6624, 0.9626], ["Si", 0.78, 0.9835, 0.6973], ["Mg", 0.0969, 0.6699, 0.8805], ["Si", 0.3496, 0.3997, 0.6994], ["Si", 0.364, 0.8109, 0.7433], ["O", 0.4766, 0.3733, 0.8284], ["O", 0.1975, 0.6731, 0.7535], ["O", 0.5222, 0.131, 0.6933], ["O", 0.6443, 0.5072, 0.8689], ["Mg", 0.8573, 0.437, 0.6918], ["O", 0.19, 0.0307, 0.9171], ["N", 0.3868, 0.6957, 0.6222], ["Mg", 0.1365, 0.4586, 0.9478], ["Si", 0.6451, 0.7695, 0.7366], ["O", 0.256, 0.2744, 0.8043], ["O", 0.0745, 0.4203, 0.7278], ["Si", 0.4152, 0.1809, 0.6826], ["Si", 0.2301, 0.4863, 0.8909], ["O", 0.4473, 0.5101, 0.6761], ["O", 0.9426, 0.5014, 0.7668], ["O", 0.5687, 0.6333, 0.8317], ["Si", 0.1002, 0.408, 0.6942], ["O", 0.4992, 0.493, 0.9601], ["O", 0.3457, 0.0968, 0.8074], ["O", 0.2958, 0.1115, 0.9652], ["N", 0.5992, 0.6043, 0.7461], ["N", 0.7647, 0.5373, 0.8181], ["Mg", 0.3406, 0.308, 0.947], ["Mg", 0.5188, 0.3963, 0.7439], ["O", 0.1318, 0.5063, 0.8129], ["O", 0.8044, 0.9917, 0.6636], ["O", 0.6048, 0.0278, 0.9608], ["O", 0.304, 0.6454, 0.9588], ["Mg", 0.0032, 0.8556, 0.6383], ["N", 0.7138, 0.2397, 0.9154], ["O", 0.7126, 0.8162, 0.705], ["Mg", 0.9824, 0.3446, 0.6375], ["N", 0.5274, 0.2995, 0.7767], ["O", 0.9542, 0.497, 0.6222], ["N", 0.1637, 0.3024, 0.96], ["O", 0.7638, 0.9079, 0.7542], ["O", 0.2513, 0.6468, 0.8945], ["Si", 0.3452, 0.1136, 0.9009], ["O", 0.9245, 0.0917, 0.7103], ["Mg", 0.1404, 0.9866, 0.8026], ["N", 0.1556, 0.8209, 0.9552], ["O", 0.4968, 0.9061, 0.663], ["Si", 0.7228, 0.1877, 0.9483], ["Mg", 0.1671, 0.7183, 0.6879], ["Si", 0.6246, 0.5192, 0.8362], ["Mg", 0.372, 0.5057, 0.8226], ["Mg", 0.0945, 0.6384, 0.7928], ["O", 0.5067, 0.4629, 0.62], ["O", 0.0132, 0.7836, 0.8755], ["O", 0.3594, 0.1814, 0.6154], ["O", 0.4711, 0.9796, 0.6159], ["O", 0.6746, 0.9168, 0.8733], ["O", 0.0093, 0.0072, 0.776], ["N", 0.7848, 0.0138, 0.9242], ["O", 0.0233, 0.9887, 0.9607], ["Si", 0.047, 0.5453, 0.7407], ["Mg", 0.2092, 0.2183, 0.8483], ["O", 0.1615, 0.3813, 0.6223], ["N", 0.8277, 0.6713, 0.6239], ["N", 0.2097, 0.4177, 0.8572], ["O", 0.393, 0.9966, 0.8969], ["O", 0.3281, 0.202, 0.8756], ["Si", 0.4973, 0.9684, 0.6944], ["Mg", 0.3224, 0.0062, 0.6337], ["O", 0.3428, 0.4415, 0.7317], ["O", 0.5017, 0.305, 0.6596], ["O", 0.1009, 0.0184, 0.8408], ["O", 0.0335, 0.7105, 0.659], ["Mg", 0.3091, 0.5288, 0.6476], ["Mg", 0.8104, 0.6324, 0.8921], ["Mg", 0.1526, 0.3654, 0.7866], ["O", 0.0362, 0.7673, 0.8071], ["O", 0.3485, 0.5242, 0.7816], ["Mg", 0.3102, 0.7894, 0.9282], ["O", 0.8482, 0.1624, 0.6195], ["N", 0.4571, 0.2549, 0.9207], ["O", 0.7189, 0.2026, 0.7979], ["O", 0.156, 0.8927, 0.615], ["Mg", 0.5786, 0.0062, 0.8945], ["O", 0.3644, 0.4879, 0.9068], ["O", 0.8033, 0.7617, 0.7903], ["Mg", 0.9838, 0.1392, 0.9436], ["Si", 0.6392, 0.9091, 0.9431], ["Si", 0.4943, 0.8592, 0.6312], ["O", 0.6952, 0.4889, 0.9206], ["Mg", 0.4728, 0.399, 0.8903], ["O", 0.9509, 0.34, 0.6779], ["Mg", 0.6324, 0.5516, 0.655], ["Si", 0.8701, 0.7074, 0.8136], ["N", 0.6324, 0.7812, 0.9619], ["N", 0.7879, 0.9939, 0.8081], ["Mg", 0.4501, 0.6275, 0.9397], ["N", 0.3479, 0.8556, 0.7103], ["O", 0.2808, 0.0533, 0.6695], ["O", 0.1986, 0.5565, 0.6788], ["O", 0.9957, 0.4811, 0.8626]]}, "definitions": "The barrier for holes is the channel's valence edge less the insulator's, and that for electrons is the insulator's conduction edge less the channel's. By our own rule, the glass's valence edge passes over one filled level for every 20 anions, which in oxides usually puts it 0.2 to 0.7 eV under the highest, and with nitrogen can put it further. Its conduction edge passes over up to as many empty levels that are spread over fewer than ten atoms.", "run_times": ["r²SCAN and HSE06 on the channel's crystal (4 atoms): 11 s on 16 vCPUs (Intel Xeon).", "melt, quench and vibrations of the glass with PET-MAD, 6 runs (123 atoms): 3,328 to 4,312 s each on 4 vCPUs (AMD EPYC).", "r²SCAN relaxation of the glass in the DFT code, 6 runs (123 atoms): 94 to 360 s each on 16 vCPUs (AMD EPYC, Intel Xeon).", "levels of the glass in the DFT code, once with HSE06 and twice with dielectric-dependent PBE0, 6 runs (123 atoms): 238 to 524 s each on 16 vCPUs (AMD EPYC, Intel Xeon).", "melt and quench of the insulator on the channel with PET-MAD, 10 runs (309 atoms): 754 to 1,871 s each on 16 vCPUs (AMD EPYC, Intel Xeon).", "r²SCAN relaxation of the stack in the DFT code, 10 runs (399 atoms): 412 to 1,159 s each on 16 vCPUs (AMD EPYC, Intel Xeon)."]}